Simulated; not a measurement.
{"formula": "VRhAl5", "space_group": "P4/mmm", "property": "orbital make-up of the electronic states", "method": {"name": "r²SCAN, with Löwdin's projections of the states", "program": "our DFT code", "known_error": "In our tests on 61 crystals, our DFT code and VASP agreed within 0.05 eV on a centre and 1 point on a share nine times in ten, but another choice of orbitals often changes a share by 10 to 60% of itself, and typically moves a centre by 0.1 eV, or by 0.3 for an early metal's d and 0.7 for a metal's p."}, "notes": ["Our DFT code projects the states on free atoms' orbitals, made orthogonal by Löwdin's method, and our own script averages over energy, so counts and shares are approximate.", "A shell's centre is the mean energy of the middle 80% of its filled states, over all its element's atoms, and its marks are the means around their 10% and 90% points. Its count includes its share of the bonds, so a formally empty shell has one too.", "Energies are from the Fermi level, and states are counted down to −12 eV, or −17 for V 3d and Al 3p. A shell may have gaps between its marks, so its centre is a mean and needn't be a level. Weight in a distant band can pull a mark far out, and the centre too.", "Densities of states are of both spins, and are converged to about 5%, except beside narrow peaks and in dips. Those at the Fermi level are averaged over about 0.1 eV, so beside a steep edge they take in its tail.", "The rest of the states lies in shells that aren't named, such as most elements' outer s, or in no orbital, as between the atoms. Most metals' empty p shells aren't projected on, so their neighbours' counts and shares take in part of that weight.", "The remaining notes are on the crystal's structure and ground state.", "r²SCAN can give a metal moments that are too large, or that the real one lacks, and can choose the wrong order."], "caution": "The crystal's structure or ground state is in some doubt; see the notes after the results.", "values": {"filled_shells": {"V 3d": {"electrons_per_atom": 4.1, "centre_eV": -1.65, "lower_mark_eV": -4.3, "upper_mark_eV": -0.3}, "Rh 4d": {"electrons_per_atom": 8.6, "centre_eV": -3.6, "lower_mark_eV": -5.3, "upper_mark_eV": -1.7}, "Al 3p": {"electrons_per_atom": 2.2, "centre_eV": -3.95, "lower_mark_eV": -7.9, "upper_mark_eV": -1.0}}, "states_at_the_fermi_level_per_eV_per_atom": 0.38, "mean_states_per_eV_per_atom_in_ranges_from_the_fermi_level": {"−1.5 to 0 eV": 0.46, "−0.3 to 0 eV": 0.45, "0 to 0.3 eV": 0.32, "0 to 1.5 eV": 0.42}, "shares_at_the_fermi_level_percent": {"V 3d": 43, "Al 3p": 35, "Rh 4d": 10, "the rest": 12}, "states_at_the_fermi_level_per_eV_per_atom_of_its_element": {"V 3d": 1.15, "Rh 4d": 0.27, "Al 3p": 0.19}}, "structure": {"cell": {"a": 4.152, "c": 6.364}, "sites": [["V", "1a", 0, 0, 0], ["Rh", "1b", 0, 0, 0.5], ["Al", "1c", 0.5, 0.5, 0], ["Al", "4i", 0, 0.5, 0.2831]], "relaxed_in": "r²SCAN", "starting_structure": "a calculated one from the Alexandria database"}, "ground_state": {"method": "r²SCAN", "program": "our DFT code", "energy_above_hull_meV_per_atom": 73, "magnetic_order": "ferromagnetic", "kind_of_order_is_decided_in_this_method": false}, "notes_on_the_results": {"notes": ["Within 1.5 eV of the Fermi level the density of states, per eV and atom and averaged over about 0.1 eV, is highest (0.64) at −0.70 eV. Within 1.5 eV of the Fermi level it is lowest (0.30) at +0.25 eV.", "The remaining notes are on the crystal's structure and ground state.", "The magnetic order is undecided, since the lowest states are too close to rank with confidence."]}, "run_times": {"this_property": ["Our DFT code, r²SCAN single point with density of states, 2 runs (7 atoms, 2,816-point k-mesh for the density of states, spin-polarised): 23 s (486 k-points) and 35 s (1,521 k-points) on 16 vCPUs."]}}